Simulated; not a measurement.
{"series": "Na adatoms on faces of Au", "what_changes": "the face", "about": "These values are gathered from the members' own records, and the series may have further members that aren't given here. A pair of members is compared in the methods that have both. The methods disagree on it if two put it in opposite orders, each by more than any stated margin, and it's otherwise too close to tell if one is within that margin. Signs are counted likewise. A percentage is null where the mean size is within the margin. Agreement between methods doesn't show that they're right.", "quantities": [{"quantity": "barrier for hopping, in the easiest direction, in eV", "methods_and_checks": ["Plane-wave PAW in the DFT code. Sites and paths were searched on a learned potential that was corrected to each member's first method, and were converged in every semilocal one, while any hybrid's values are single points. A barrier for hopping is the highest saddle on the lowest route that was found from the adatom's lowest site to a copy of it, less that site's energy. On flat faces, mostly of metals, r²SCAN+rVV10's barriers have a median error of 26% against 87 measurements, which misses our mark of 20%."], "members": [{"member": "Au(100)", "r²SCAN+rVV10": 0.195, "PBEsol": 0.191, "RPBE": 0.19}, {"member": "Au(111)", "r²SCAN+rVV10": 0.023, "PBEsol": 0.022, "RPBE": 0.02}], "agreement": {"margin": 0.02, "all methods": {"on_each_member's_sign": {"agree": 1, "disagree": 0, "too_close_to_tell": 1}, "on_each_pair's_order": {"agree": 1, "disagree": 0}}, "PBEsol against r²SCAN+rVV10": {"on_each_member's_sign": {"agree": 2, "disagree": 0}, "on_each_pair's_order": {"agree": 1, "disagree": 0}, "mean_difference": -0.0025, "mean_absolute_difference_as_percent_of_the_mean_size": 2.3, "mean_absolute_difference_in_changes_between_members_as_percent_of_their_mean_size": 1.7}, "RPBE against r²SCAN+rVV10": {"on_each_member's_sign": {"agree": 1, "disagree": 0, "too_close_to_tell": 1}, "on_each_pair's_order": {"agree": 1, "disagree": 0}, "mean_difference": -0.004, "mean_absolute_difference_as_percent_of_the_mean_size": 3.7, "mean_absolute_difference_in_changes_between_members_as_percent_of_their_mean_size": 1.2}}}, {"quantity": "adsorption energy, in eV", "methods_and_checks": ["Plane-wave PAW in the DFT code. Sites and paths were searched on a learned potential that was corrected to each member's first method, and were converged in every semilocal one, while any hybrid's values are single points. An adsorption energy is from the clean slab and the free atom, and is negative where the atom binds. Against 26 measured adsorption energies of metal atoms, nearly all on metals, r²SCAN+rVV10's median error is 26% (0.53 eV; always guessing the measured median gives 15%), and it binds too strongly in 21. That misses our mark of 10%."], "members": [{"member": "Au(100)", "r²SCAN+rVV10": -2.609, "PBEsol": -2.538, "RPBE": -2.13}, {"member": "Au(111)", "r²SCAN+rVV10": -2.478, "PBEsol": -2.447, "RPBE": -2.008}], "agreement": {"margin": 0.02, "all methods": {"on_each_member's_sign": {"agree": 2, "disagree": 0}, "on_each_pair's_order": {"agree": 1, "disagree": 0}}, "PBEsol against r²SCAN+rVV10": {"on_each_member's_sign": {"agree": 2, "disagree": 0}, "on_each_pair's_order": {"agree": 1, "disagree": 0}, "mean_difference": 0.051, "mean_absolute_difference_as_percent_of_the_mean_size": 2.0, "mean_absolute_difference_in_changes_between_members_as_percent_of_their_mean_size": 30.5}, "RPBE against r²SCAN+rVV10": {"on_each_member's_sign": {"agree": 2, "disagree": 0}, "on_each_pair's_order": {"agree": 1, "disagree": 0}, "mean_difference": 0.475, "mean_absolute_difference_as_percent_of_the_mean_size": 18.7, "mean_absolute_difference_in_changes_between_members_as_percent_of_their_mean_size": 6.9}}}]}